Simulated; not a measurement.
{"formula": "Ba2PdBi2", "space_group": "C2/m", "property": "relaxed structure and formation energy", "method": {"name": "r²SCAN+rVV10", "program": "dft"}, "notes": ["A learned potential took the relaxation's first steps, and DFT finished it. No distortion of lower symmetry was looked for, except any that an order of spins or orbitals brings, so the crystal may be unstable against one.", "The hull is built from a list of measured and predicted phases of these elements, in the same method. Most of those were relaxed by a learned potential and then loosely by DFT, which in a few left the potential's cell as it was.", "In our tests the cohesive energies of 22 transition metals missed by 0.4 eV per atom on average, and a compound carries its elements' errors in proportion.", "Without spin–orbit coupling, which lowers free atoms of Tl, Pb, Bi and Po, the cohesive energy is too high.", "The states at the Fermi level are averaged over about 0.1 eV.", "A label such as Ba1 counts that element's sites, in the structure's order.", "The formation energy is relative to bcc Ba, fcc Pd (ferromagnetic in r²SCAN+rVV10, unlike the real metal; the moments lower that metal by about 10 meV per Pd atom) and rhombohedral Bi.", "Our list of phases has no other structure of this formula, so none was compared."], "structure": {"cell": {"a": 12.256, "b": 5.028, "c": 12.381, "beta": 118.72}, "sites": [["Ba", "4i", 0.0084, 0, 0.3389], ["Ba", "4i", 0.1892, 0, 0.1194], ["Pd", "4i", 0.2746, 0, 0.6485], ["Bi", "4i", 0.3409, 0, 0.4463], ["Bi", "4i", 0.4923, 0, 0.1271]], "relaxed_in": "r²SCAN+rVV10", "before_relaxation": {"source": "a calculated one from the Alexandria database", "space_group": "C2/m", "cell": {"a": 12.51, "b": 5.063, "c": 12.584, "beta": 118.55}, "sites": [["Ba", "4i", 0.0067, 0, 0.3386], ["Ba", "4i", 0.1872, 0, 0.1189], ["Pd", "4i", 0.2778, 0, 0.6491], ["Bi", "4i", 0.3377, 0, 0.446], ["Bi", "4i", 0.4916, 0, 0.1286]]}}, "values": {"formation_energy_eV_per_atom": -0.907, "energy_above_hull_meV_per_atom": 57, "cohesive_energy_eV_per_atom": 3.71, "band_gap_eV": 0.0, "states_at_fermi_level_per_eV_per_atom": 0.47, "unenhanced_sommerfeld_coefficient_mJ_per_K2_per_mol_of_atoms": 1.1, "density_g_per_cm3": 7.93, "volume_Å3_per_atom": 33.45, "magnetic_order": "none", "formation_energy_with_spin_orbit_eV_per_atom": -0.898, "band_gap_with_spin_orbit_eV": 0.0, "states_at_fermi_level_with_spin_orbit_per_eV_per_atom": 0.5, "dimensions_of_bonding": 3, "is_polar": false, "nearest_neighbours_Å": {"Pd–Bi": 2.85, "Ba–Bi": 3.48}, "neighbours": {"Ba1": "7 Bi at 3.48 to 3.86 Å, 4 Pd (1 at 3.55, 2 at 3.61 and 1 at 3.65 Å) and 4 Ba (1 at 4.09, 1 at 4.25 and 2 at 4.34 Å)", "Ba2": "6 Bi at 3.52 to 3.75 Å, 2 Pd at 3.68 Å and 4 Ba (1 at 4.13, 1 at 4.25 and 2 at 4.34 Å)", "Pd": "4 Bi (2 at 2.85, 1 at 2.87 and 1 at 2.98 Å) and 6 Ba at 3.55 to 3.68 Å", "Bi1": "3 Pd (2 at 2.85 and 1 at 2.98 Å), 1 Bi at 3.46 Å and 6 Ba at 3.48 to 3.86 Å", "Bi2": "1 Pd at 2.87 Å, 1 Bi at 3.24 Å and 7 Ba at 3.52 to 3.75 Å"}, "lowest_mixture_of_other_formulas": [{"formula": "Ba5Bi4", "space_group": "Cmce", "share_of_atoms": 0.45, "formation_energy_eV_per_atom": -1.187, "structure_is_by_analogy": true}, {"formula": "BaPdBi", "space_group": "P-6m2", "share_of_atoms": 0.3, "formation_energy_eV_per_atom": -0.845, "structure_is_by_analogy": true}, {"formula": "BaPd2Bi2", "space_group": "P2_1/m", "share_of_atoms": 0.25, "formation_energy_eV_per_atom": -0.706, "structure_is_from": "the Materials Project"}], "energy_above_that_mixture_meV_per_atom": 57}, "notes_on_the_results": {"notes": ["The values with spin–orbit coupling rest on a further run, with no atom moved. All the others leave it out. The coupling's change in the states at the Fermi level is only rough, above all near a band's edge, since its tetrahedra aren't corrected for the bands' curvature.", "No moments survive from a start with parallel spins."], "on_the_method": {"known_error": "On compounds with a large volume per atom in our tests, it missed measured formation enthalpies by 0.06 eV per atom and volumes by 1.7% on average. Its competing phases and elements may have used any of our builds. Put on one zero, their energies agreed within 0.13 meV per atom in nine of ten, but about one magnetic run in fifty ended in another state."}}, "run_times": {"relaxation_and_ground_state": ["The learned potential PET-MAD, first guess at the structure, which DFT may not use (10 atoms): 13 s on 4 vCPUs (AMD EPYC).", "r²SCAN+rVV10 single point (10 atoms, 30 k-points, spin-polarised): 24 s on 4 vCPUs (AMD EPYC).", "r²SCAN+rVV10 single point, 3 runs (10 atoms): from 8 s (120 k-points, light settings) to 13 s (288 k-points) on 16 vCPUs (AMD EPYC), summing to 33 s.", "r²SCAN+rVV10 relaxation (10 atoms, 128 k-points, 7 steps): 19 s on 16 vCPUs (AMD EPYC).", "r²SCAN+rVV10 single point with band energies (10 atoms, 128 k-points, bands at 225 k-points): 28 s on 16 vCPUs (AMD EPYC).", "r²SCAN+rVV10 single point with density of states (10 atoms, 64 k-points, 512-point k-mesh for the density of states): 17 s on 16 vCPUs (AMD EPYC).", "r²SCAN+rVV10+SOC single point with density of states (10 atoms, 64 k-points, 512-point k-mesh for the density of states): 35 s on 16 vCPUs (AMD EPYC).", "Together these used 38 vCPU-minutes."]}}